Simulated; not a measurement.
{"material": "amorphous Al₀.₇Ge₀.₃O₁.₆₅ on GaN", "family": "amorphous insulators on GaN and silicon carbide", "design": {"channel": "GaN", "host": "Al", "guest": "Ge", "share": 0.3, "nitrogen": 0}, "what": "one periodic stack of amorphous Al₀.₇Ge₀.₃O₁.₆₅ and GaN(0001), with two interfaces", "formula": "Al32Ga120Ge14H18N120O85", "method": "Quenched from the melt with the learned potential PET-MAD, and partly relaxed in r²SCAN with the channel's inner planes held. The barriers use this stack's line-up, HSE06 edges for the channel, and dielectric-dependent PBE0 edges for the vibrating glass. The channel is two mirrored halves, whose backs are capped with hydrogen and face each other across a gap.", "check_against_measurements": {"summary": "Barriers for holes were compared with 18 photoemission values from three groups, mostly of simple oxides on GaN. A change of insulator within one group's values was 0.63 eV off, against 1.03 eV for predicting no change, but among the metal oxides alone it was hardly better than predicting no change. Barriers for electrons failed the same check (1.6 eV off, no better than no change), and oxynitrides, the interface's own dipole and the other properties are unchecked.", "properties": {"barrier for holes": {"bar": "missed, with an error in a change of 0.63 eV, where 0.5 was allowed and predicting no change gives 1.03", "least_change_taken_as_resolved": "0.65 eV"}}, "failed": {"barrier for electrons": "an error in a change of 1.63 eV, against a bar of 0.50 and 1.60 for predicting no change"}}, "known_limit": "Against 12 measured cases on GaN and SiC, ten of this method's conduction edges were within about 0.8 eV, as often high as low. MgO's was about 3 eV too low, and that of an oxide of Al and Ti 1.5 eV too high. So a change in the barrier for electrons between insulators was no better than predicting none.", "caveats": ["By our own rule, a cell is partly crystallised if its cations' strongest Bragg peak is over half a perfect crystal's. Glassy ones have 0.15 to 0.4 of it, and some lie between.", "The hybrid's gaps of these glasses can miss those of real films by about 2 eV either way. Silica's is 9.9 eV against a measured 8.9 (Afanas'ev and Stesmans, 2000), and MgO's barriers on GaN are 2.3 eV for holes and 0.1 for electrons, against a measured 1.2 and 2.8 (Supardan and colleagues, 2019)."], "against_photoemission": "This very pair wasn't compared. In the check's Al₂O₃ on GaN, the insulator's conduction edge over the channel's valence edge is 0.13 eV above the median of 3 series of measurements (whose values span 0.8 eV), and the barrier for holes is within 0.1 eV of the median of 2 series of measurements (whose values span 0.8 eV). This design may miss by another amount.", "quench_ps": 13.8, "partly_crystallised": false, "strongest_bragg_peak_of_the_cations": 0.209, "barriers_ev": {"electrons": 1.61, "holes": 1.891}, "r2scan_gap_at_one_k_point_ev": 2.415, "largest_force_left_ev_angstrom": 0.099, "structure_from_learned_potential": {"lattice_angstrom": [[9.567, 5.524, 0.0], [-9.567, 5.524, 0.0], [0.0, 0.0, 45.718]], "sites_fractional": [["Ga", 0.0029, 0.5051, 0.612], ["Ga", 0.1616, 0.8325, 0.6133], ["Ga", 0.9909, 0.0012, 0.6164], ["Ga", 0.1721, 0.3355, 0.6147], ["Ga", 0.3317, 0.6654, 0.613], ["Ga", 0.3312, 0.1661, 0.6094], ["Ga", 0.5056, 0.4989, 0.6133], ["Ga", 0.6661, 0.8395, 0.6142], ["Ga", 0.4974, 0.9993, 0.6112], ["Ga", 0.6717, 0.3338, 0.6143], ["Ga", 0.8373, 0.6703, 0.6151], ["Ga", 0.839, 0.1738, 0.6146], ["N", 0.1693, 0.6711, 0.5989], ["N", 0.3296, 0.9982, 0.5986], ["N", 0.1619, 0.1656, 0.5999], ["N", 0.3386, 0.5017, 0.5998], ["N", 0.4969, 0.832, 0.5989], ["N", 0.5034, 0.3315, 0.5987], ["N", 0.669, 0.671, 0.6014], ["N", 0.829, 0.0043, 0.5991], ["N", 0.6674, 0.1661, 0.6002], ["N", 0.8343, 0.5026, 0.5989], ["N", 0.9981, 0.838, 0.6003], ["N", 0.0074, 0.3386, 0.5998], ["Ga", 0.1672, 0.6674, 0.5565], ["Ga", 0.3324, 0.999, 0.5561], ["Ga", 0.1643, 0.1661, 0.5571], ["Ga", 0.3339, 0.4999, 0.5571], ["Ga", 0.4999, 0.8327, 0.5566], ["Ga", 0.5014, 0.3336, 0.5564], ["Ga", 0.6676, 0.6677, 0.5577], ["Ga", 0.8329, 0.0007, 0.5572], ["Ga", 0.6677, 0.1672, 0.5572], ["Ga", 0.8333, 0.5006, 0.5569], ["Ga", 0.9992, 0.8343, 0.5575], ["Ga", 0.0011, 0.3337, 0.5571], ["N", 0.0, 0.5, 0.5429], ["N", 0.1667, 0.8333, 0.5429], ["N", 0.0, 0.0, 0.5429], ["N", 0.1667, 0.3333, 0.5429], ["N", 0.3333, 0.6667, 0.5429], ["N", 0.3333, 0.1667, 0.5429], ["N", 0.5, 0.5, 0.5429], ["N", 0.6667, 0.8333, 0.5429], ["N", 0.5, 0.0, 0.5429], ["N", 0.6667, 0.3333, 0.5429], ["N", 0.8333, 0.6667, 0.5429], ["N", 0.8333, 0.1667, 0.5429], ["Ga", 0.0, 0.5, 0.5001], ["Ga", 0.1667, 0.8333, 0.5001], ["Ga", 0.0, 0.0, 0.5001], ["Ga", 0.1667, 0.3333, 0.5001], ["Ga", 0.3333, 0.6667, 0.5001], ["Ga", 0.3333, 0.1667, 0.5001], ["Ga", 0.5, 0.5, 0.5001], ["Ga", 0.6667, 0.8333, 0.5001], ["Ga", 0.5, 0.0, 0.5001], ["Ga", 0.6667, 0.3333, 0.5001], ["Ga", 0.8333, 0.6667, 0.5001], ["Ga", 0.8333, 0.1667, 0.5001], ["N", 0.1667, 0.6667, 0.4861], ["N", 0.3333, 1.0, 0.4861], ["N", 0.1667, 0.1667, 0.4861], ["N", 0.3333, 0.5, 0.4861], ["N", 0.5, 0.8333, 0.4861], ["N", 0.5, 0.3333, 0.4861], ["N", 0.6667, 0.6667, 0.4861], ["N", 0.8333, 1.0, 0.4861], ["N", 0.6667, 0.1667, 0.4861], ["N", 0.8333, 0.5, 0.4861], ["N", 0.0, 0.8333, 0.4861], ["N", 1.0, 0.3333, 0.4861], ["Ga", 0.1667, 0.6667, 0.4433], ["Ga", 0.3333, 1.0, 0.4433], ["Ga", 0.1667, 0.1667, 0.4433], ["Ga", 0.3333, 0.5, 0.4433], ["Ga", 0.5, 0.8333, 0.4433], ["Ga", 0.5, 0.3333, 0.4433], ["Ga", 0.6667, 0.6667, 0.4433], ["Ga", 0.8333, 1.0, 0.4433], ["Ga", 0.6667, 0.1667, 0.4433], ["Ga", 0.8333, 0.5, 0.4433], ["Ga", 0.0, 0.8333, 0.4433], ["Ga", 1.0, 0.3333, 0.4433], ["N", 0.0, 0.5, 0.4293], ["N", 0.1667, 0.8333, 0.4293], ["N", 0.0, 0.0, 0.4293], ["N", 0.1667, 0.3333, 0.4293], ["N", 0.3333, 0.6667, 0.4293], ["N", 0.3333, 0.1667, 0.4293], ["N", 0.5, 0.5, 0.4293], ["N", 0.6667, 0.8333, 0.4293], ["N", 0.5, 0.0, 0.4293], ["N", 0.6667, 0.3333, 0.4293], ["N", 0.8333, 0.6667, 0.4293], ["N", 0.8333, 0.1667, 0.4293], ["Ga", 0.0, 0.5, 0.3865], ["Ga", 0.1667, 0.8333, 0.3865], ["Ga", 0.0, 0.0, 0.3865], ["Ga", 0.1667, 0.3333, 0.3865], ["Ga", 0.3333, 0.6667, 0.3865], ["Ga", 0.3333, 0.1667, 0.3865], ["Ga", 0.5, 0.5, 0.3865], ["Ga", 0.6667, 0.8333, 0.3865], ["Ga", 0.5, 0.0, 0.3865], ["Ga", 0.6667, 0.3333, 0.3865], ["Ga", 0.8333, 0.6667, 0.3865], ["Ga", 0.8333, 0.1667, 0.3865], ["N", 0.1667, 0.6667, 0.3725], ["N", 0.3333, 1.0, 0.3725], ["N", 0.1667, 0.1667, 0.3725], ["N", 0.3333, 0.5, 0.3725], ["N", 0.5, 0.8333, 0.3725], ["N", 0.5, 0.3333, 0.3725], ["N", 0.6667, 0.6667, 0.3725], ["N", 0.8333, 1.0, 0.3725], ["N", 0.6667, 0.1667, 0.3725], ["N", 0.8333, 0.5, 0.3725], ["N", 0.0, 0.8333, 0.3725], ["N", 1.0, 0.3333, 0.3725], ["H", 0.3333, 1.0, 0.3502], ["H", 0.1667, 0.1667, 0.3502], ["H", 0.3333, 0.5, 0.3502], ["H", 0.5, 0.8333, 0.3502], ["H", 0.6667, 0.6667, 0.3502], ["H", 0.6667, 0.1667, 0.3502], ["H", 0.8333, 0.5, 0.3502], ["H", 0.0, 0.8333, 0.3502], ["H", 1.0, 0.3333, 0.3502], ["Ga", 0.0087, 0.506, 0.0017], ["Ga", 0.1673, 0.837, 0.9991], ["Ga", 0.997, 0.996, 0.998], ["Ga", 0.1673, 0.3333, 0.0018], ["Ga", 0.3348, 0.6735, 0.998], ["Ga", 0.3246, 0.1621, 0.9987], ["Ga", 0.4967, 0.4982, 0.0005], ["Ga", 0.665, 0.8322, 0.9999], ["Ga", 0.5089, 0.0208, 0.9991], ["Ga", 0.6658, 0.3294, 0.9976], ["Ga", 0.8225, 0.6456, 0.0014], ["Ga", 0.8398, 0.1794, 0.0013], ["N", 0.1745, 0.6767, 0.0143], ["N", 0.335, 0.0041, 0.0137], ["N", 0.1602, 0.1618, 0.0143], ["N", 0.3334, 0.5047, 0.0141], ["N", 0.5036, 0.8437, 0.0121], ["N", 0.4952, 0.3294, 0.0121], ["N", 0.6645, 0.6641, 0.0138], ["N", 0.8326, 0.0025, 0.0116], ["N", 0.6755, 0.1739, 0.0165], ["N", 0.8384, 0.4935, 0.016], ["N", 0.9908, 0.8247, 0.0124], ["N", 0.0069, 0.338, 0.016], ["Ga", 0.1684, 0.6685, 0.0566], ["Ga", 0.3339, 0.0008, 0.0563], ["Ga", 0.166, 0.1657, 0.0568], ["Ga", 0.3332, 0.5012, 0.0567], ["Ga", 0.5001, 0.8353, 0.0558], ["Ga", 0.4996, 0.332, 0.0558], ["Ga", 0.6665, 0.6662, 0.057], ["Ga", 0.8338, 0.0008, 0.056], ["Ga", 0.6678, 0.1679, 0.0577], ["Ga", 0.8339, 0.4983, 0.0575], ["Ga", 0.9991, 0.8321, 0.056], ["Ga", 0.0007, 0.334, 0.0577], ["N", 0.0, 0.5, 0.0708], ["N", 0.1667, 0.8333, 0.0708], ["N", 0.0, 0.0, 0.0708], ["N", 0.1667, 0.3333, 0.0708], ["N", 0.3333, 0.6667, 0.0708], ["N", 0.3333, 0.1667, 0.0708], ["N", 0.5, 0.5, 0.0708], ["N", 0.6667, 0.8333, 0.0708], ["N", 0.5, 0.0, 0.0708], ["N", 0.6667, 0.3333, 0.0708], ["N", 0.8333, 0.6667, 0.0708], ["N", 0.8333, 0.1667, 0.0708], ["Ga", 0.0, 0.5, 0.1136], ["Ga", 0.1667, 0.8333, 0.1136], ["Ga", 0.0, 0.0, 0.1136], ["Ga", 0.1667, 0.3333, 0.1136], ["Ga", 0.3333, 0.6667, 0.1136], ["Ga", 0.3333, 0.1667, 0.1136], ["Ga", 0.5, 0.5, 0.1136], ["Ga", 0.6667, 0.8333, 0.1136], ["Ga", 0.5, 0.0, 0.1136], ["Ga", 0.6667, 0.3333, 0.1136], ["Ga", 0.8333, 0.6667, 0.1136], ["Ga", 0.8333, 0.1667, 0.1136], ["N", 0.1667, 0.6667, 0.1276], ["N", 0.3333, 1.0, 0.1276], ["N", 0.1667, 0.1667, 0.1276], ["N", 0.3333, 0.5, 0.1276], ["N", 0.5, 0.8333, 0.1276], ["N", 0.5, 0.3333, 0.1276], ["N", 0.6667, 0.6667, 0.1276], ["N", 0.8333, 1.0, 0.1276], ["N", 0.6667, 0.1667, 0.1276], ["N", 0.8333, 0.5, 0.1276], ["N", 0.0, 0.8333, 0.1276], ["N", 1.0, 0.3333, 0.1276], ["Ga", 0.1667, 0.6667, 0.1704], ["Ga", 0.3333, 1.0, 0.1704], ["Ga", 0.1667, 0.1667, 0.1704], ["Ga", 0.3333, 0.5, 0.1704], ["Ga", 0.5, 0.8333, 0.1704], ["Ga", 0.5, 0.3333, 0.1704], ["Ga", 0.6667, 0.6667, 0.1704], ["Ga", 0.8333, 1.0, 0.1704], ["Ga", 0.6667, 0.1667, 0.1704], ["Ga", 0.8333, 0.5, 0.1704], ["Ga", 0.0, 0.8333, 0.1704], ["Ga", 1.0, 0.3333, 0.1704], ["N", 0.0, 0.5, 0.1844], ["N", 0.1667, 0.8333, 0.1844], ["N", 0.0, 0.0, 0.1844], ["N", 0.1667, 0.3333, 0.1844], ["N", 0.3333, 0.6667, 0.1844], ["N", 0.3333, 0.1667, 0.1844], ["N", 0.5, 0.5, 0.1844], ["N", 0.6667, 0.8333, 0.1844], ["N", 0.5, 0.0, 0.1844], ["N", 0.6667, 0.3333, 0.1844], ["N", 0.8333, 0.6667, 0.1844], ["N", 0.8333, 0.1667, 0.1844], ["Ga", 0.0, 0.5, 0.2272], ["Ga", 0.1667, 0.8333, 0.2272], ["Ga", 0.0, 0.0, 0.2272], ["Ga", 0.1667, 0.3333, 0.2272], ["Ga", 0.3333, 0.6667, 0.2272], ["Ga", 0.3333, 0.1667, 0.2272], ["Ga", 0.5, 0.5, 0.2272], ["Ga", 0.6667, 0.8333, 0.2272], ["Ga", 0.5, 0.0, 0.2272], ["Ga", 0.6667, 0.3333, 0.2272], ["Ga", 0.8333, 0.6667, 0.2272], ["Ga", 0.8333, 0.1667, 0.2272], ["N", 0.1667, 0.6667, 0.2412], ["N", 0.3333, 1.0, 0.2412], ["N", 0.1667, 0.1667, 0.2412], ["N", 0.3333, 0.5, 0.2412], ["N", 0.5, 0.8333, 0.2412], ["N", 0.5, 0.3333, 0.2412], ["N", 0.6667, 0.6667, 0.2412], ["N", 0.8333, 1.0, 0.2412], ["N", 0.6667, 0.1667, 0.2412], ["N", 0.8333, 0.5, 0.2412], ["N", 0.0, 0.8333, 0.2412], ["N", 1.0, 0.3333, 0.2412], ["H", 0.3333, 1.0, 0.2635], ["H", 0.1667, 0.1667, 0.2635], ["H", 0.3333, 0.5, 0.2635], ["H", 0.5, 0.8333, 0.2635], ["H", 0.6667, 0.6667, 0.2635], ["H", 0.6667, 0.1667, 0.2635], ["H", 0.8333, 0.5, 0.2635], ["H", 0.0, 0.8333, 0.2635], ["H", 1.0, 0.3333, 0.2635], ["O", 0.3739, 0.3207, 0.7041], ["Al", 0.8925, 0.7543, 0.8932], ["Ge", 0.3019, 0.0214, 0.7371], ["O", 0.2283, 0.3582, 0.6543], ["O", 0.6514, 0.5329, 0.8029], ["O", 0.2537, 0.9626, 0.8057], ["O", 0.3513, 0.0454, 0.7015], ["Ge", 0.4958, 0.664, 0.9434], ["O", 0.0228, 0.5258, 0.6519], ["O", 0.3875, 0.5502, 0.7986], ["O", 0.2471, 0.8572, 0.7492], ["O", 0.7319, 0.707, 0.8586], ["O", 0.7802, 0.5982, 0.9128], ["O", 0.2084, 0.0928, 0.8536], ["O", 0.2753, 0.3589, 0.9082], ["O", 0.7092, 0.3862, 0.7628], ["Ge", 0.4826, 0.838, 0.6682], ["Al", 0.696, 0.1504, 0.9395], ["O", 0.2345, 0.4825, 0.8614], ["Al", 0.6121, 0.2577, 0.8457], ["O", 0.8203, 0.8341, 0.715], ["Al", 0.447, 0.7285, 0.7313], ["Al", 0.8586, 0.9243, 0.7998], ["O", 0.873, 0.217, 0.6543], ["O", 0.4543, 0.4991, 0.9595], ["O", 0.4959, 0.9219, 0.8049], ["O", 0.924, 0.5733, 0.8113], ["Al", 0.0042, 0.268, 0.7261], ["O", 0.7697, 0.9906, 0.8217], ["Al", 0.5484, 0.0118, 0.877], ["O", 0.1549, 0.8386, 0.6544], ["O", 0.4475, 0.967, 0.6514], ["O", 0.1536, 0.3209, 0.7497], ["O", 0.6221, 0.8917, 0.7459], ["Al", 0.3743, 0.4749, 0.8821], ["Al", 0.8219, 0.6707, 0.7177], ["O", 0.8475, 0.651, 0.655], ["O", 0.3968, 0.1769, 0.7588], ["Al", 0.2999, 0.5872, 0.8279], ["O", 0.8509, 0.2062, 0.7465], ["O", 0.7169, 0.064, 0.6961], ["O", 0.1595, 0.0631, 0.739], ["Al", 0.4999, 0.1858, 0.9149], ["O", 0.567, 0.1445, 0.9662], ["O", 0.5554, 0.6509, 0.7446], ["O", 0.9821, 0.9734, 0.9571], ["Al", 0.7272, 0.8077, 0.7495], ["O", 0.9871, 0.9198, 0.8181], ["O", 0.0606, 0.5309, 0.963], ["Al", 0.3386, 0.8874, 0.822], ["O", 0.942, 0.0024, 0.6537], ["O", 0.022, 0.3881, 0.9098], ["O", 0.7036, 0.3048, 0.921], ["O", 0.859, 0.264, 0.9635], ["Al", 0.8923, 0.377, 0.6732], ["O", 0.501, 0.3407, 0.928], ["Al", 0.3086, 0.9921, 0.6668], ["O", 0.0058, 0.758, 0.7106], ["O", 0.5478, 0.0512, 0.9134], ["Al", 0.0182, 0.6692, 0.6759], ["O", 0.5221, 0.4513, 0.6526], ["Ge", 0.0561, 0.3659, 0.8738], ["Ge", 0.0313, 0.3764, 0.9474], ["Al", 0.3318, 0.3295, 0.9407], ["O", 0.7164, 0.4882, 0.9699], ["O", 0.5626, 0.097, 0.7488], ["O", 0.0417, 0.3885, 0.6972], ["Al", 0.2147, 0.5433, 0.6857], ["O", 0.712, 0.3482, 0.6539], ["O", 0.6558, 0.9332, 0.873], ["Al", 0.8097, 0.5497, 0.7793], ["O", 0.4477, 0.84, 0.7041], ["O", 0.1555, 0.3305, 0.9606], ["O", 0.9723, 0.192, 0.8638], ["O", 0.3741, 0.6998, 0.9579], ["Al", 0.3107, 0.0534, 0.874], ["O", 0.9811, 0.1174, 0.7073], ["Al", 0.7989, 0.0857, 0.855], ["Ge", 0.1645, 0.0461, 0.8176], ["Ge", 0.1563, 0.9808, 0.9374], ["O", 0.3253, 0.154, 0.651], ["O", 0.6702, 0.7744, 0.7929], ["O", 0.6409, 0.8668, 0.6535], ["Ge", 0.2499, 0.4798, 0.7702], ["O", 0.1831, 0.872, 0.9603], ["O", 0.8895, 0.9594, 0.7628], ["Al", 0.1143, 0.7077, 0.7322], ["O", 0.7959, 0.8411, 0.9048], ["Al", 0.6367, 0.5433, 0.8418], ["O", 0.2298, 0.7024, 0.8198], ["O", 0.3391, 0.6709, 0.6543], ["Al", 0.085, 0.5992, 0.7952], ["O", 0.4897, 0.1978, 0.8746], ["O", 0.4807, 0.7177, 0.8423], ["O", 0.8588, 0.5018, 0.6944], ["Al", 0.6488, 0.7724, 0.8811], ["O", 0.6658, 0.7854, 0.9586], ["O", 0.2906, 0.6381, 0.7532], ["Ge", 0.5881, 0.8455, 0.8163], ["O", 0.407, 0.4157, 0.7576], ["O", 0.473, 0.4596, 0.8559], ["Al", 0.9794, 0.9828, 0.7282], ["Al", 0.7097, 0.4906, 0.6724], ["O", 0.9719, 0.4329, 0.8523], ["O", 0.1349, 0.4685, 0.7989], ["Al", 0.4744, 0.4926, 0.7193], ["Al", 0.8213, 0.927, 0.9378], ["O", 0.3101, 0.0665, 0.9127], ["Ge", 0.6929, 0.0681, 0.7336], ["O", 0.3782, 0.9406, 0.86], ["O", 0.5531, 0.2141, 0.8102], ["O", 0.9786, 0.6948, 0.8689], ["Ge", 0.689, 0.4505, 0.9322], ["O", 0.7199, 0.4415, 0.8518], ["O", 0.2693, 0.1624, 0.9591], ["O", 0.6491, 0.5432, 0.704], ["O", 0.6877, 0.1566, 0.856], ["O", 0.0096, 0.6035, 0.7617], ["Al", 0.8604, 0.0696, 0.676], ["Al", 0.5394, 0.5648, 0.7806], ["Ge", 0.9062, 0.5449, 0.8499], ["O", 0.1971, 0.1878, 0.7956], ["O", 0.052, 0.8903, 0.9079], ["O", 0.369, 0.5662, 0.7055], ["O", 0.1578, 0.6596, 0.6984], ["O", 0.7955, 0.6717, 0.7565], ["Ge", 0.5718, 0.2267, 0.7726], ["Al", 0.261, 0.231, 0.7601], ["O", 0.4984, 0.648, 0.904], ["Ge", 0.3544, 0.3176, 0.6673], ["O", 0.7691, 0.0457, 0.9352]]}, "structure_after_r2scan": {"lattice_angstrom": [[9.567, 5.524, 0.0], [-9.567, 5.524, 0.0], [0.0, 0.0, 45.718]], "sites_fractional": [["Ga", 0.0021, 0.5018, 0.6118], ["Ga", 0.1607, 0.8292, 0.6136], ["Ga", 0.9902, 0.9981, 0.6166], ["Ga", 0.1716, 0.333, 0.6148], ["Ga", 0.3313, 0.6628, 0.6131], ["Ga", 0.3306, 0.1634, 0.6098], ["Ga", 0.5048, 0.4964, 0.6137], ["Ga", 0.6658, 0.837, 0.6143], ["Ga", 0.497, 0.9971, 0.6115], ["Ga", 0.67, 0.331, 0.6141], ["Ga", 0.8367, 0.6665, 0.6157], ["Ga", 0.8378, 0.1706, 0.6144], ["N", 0.1689, 0.6685, 0.599], ["N", 0.3291, 0.9956, 0.5989], ["N", 0.1616, 0.1631, 0.6001], ["N", 0.3383, 0.4995, 0.6], ["N", 0.4966, 0.83, 0.5991], ["N", 0.502, 0.3292, 0.5987], ["N", 0.6689, 0.6684, 0.6018], ["N", 0.8287, 0.0016, 0.5992], ["N", 0.6667, 0.1634, 0.6001], ["N", 0.8338, 0.5001, 0.5989], ["N", 0.9974, 0.8348, 0.6006], ["N", 0.0066, 0.3355, 0.5998], ["Ga", 0.1672, 0.6673, 0.5566], ["Ga", 0.3323, 0.9987, 0.5563], ["Ga", 0.1642, 0.1658, 0.5572], ["Ga", 0.3339, 0.4997, 0.5572], ["Ga", 0.4999, 0.8325, 0.5567], ["Ga", 0.5012, 0.3333, 0.5565], ["Ga", 0.6676, 0.6673, 0.5579], ["Ga", 0.8329, 0.0004, 0.5572], ["Ga", 0.6674, 0.1668, 0.5572], ["Ga", 0.8332, 0.5005, 0.5569], ["Ga", 0.9991, 0.8338, 0.5577], ["Ga", 0.0011, 0.3334, 0.5571], ["N", 0.0, 0.5, 0.5429], ["N", 0.1667, 0.8333, 0.5429], ["N", 0.0, 0.0, 0.5429], ["N", 0.1667, 0.3333, 0.5429], ["N", 0.3333, 0.6667, 0.5429], ["N", 0.3333, 0.1667, 0.5429], ["N", 0.5, 0.5, 0.5429], ["N", 0.6667, 0.8333, 0.5429], ["N", 0.5, 0.0, 0.5429], ["N", 0.6667, 0.3333, 0.5429], ["N", 0.8333, 0.6667, 0.5429], ["N", 0.8333, 0.1667, 0.5429], ["Ga", 0.0, 0.5, 0.5001], ["Ga", 0.1667, 0.8333, 0.5001], ["Ga", 0.0, 0.0, 0.5001], ["Ga", 0.1667, 0.3333, 0.5001], ["Ga", 0.3333, 0.6667, 0.5001], ["Ga", 0.3333, 0.1667, 0.5001], ["Ga", 0.5, 0.5, 0.5001], ["Ga", 0.6667, 0.8333, 0.5001], ["Ga", 0.5, 0.0, 0.5001], ["Ga", 0.6667, 0.3333, 0.5001], ["Ga", 0.8333, 0.6667, 0.5001], ["Ga", 0.8333, 0.1667, 0.5001], ["N", 0.1667, 0.6667, 0.4861], ["N", 0.3333, 1.0, 0.4861], ["N", 0.1667, 0.1667, 0.4861], ["N", 0.3333, 0.5, 0.4861], ["N", 0.5, 0.8333, 0.4861], ["N", 0.5, 0.3333, 0.4861], ["N", 0.6667, 0.6667, 0.4861], ["N", 0.8333, 1.0, 0.4861], ["N", 0.6667, 0.1667, 0.4861], ["N", 0.8333, 0.5, 0.4861], ["N", 0.0, 0.8333, 0.4861], ["N", 1.0, 0.3333, 0.4861], ["Ga", 0.1667, 0.6667, 0.4433], ["Ga", 0.3333, 1.0, 0.4433], ["Ga", 0.1667, 0.1667, 0.4433], ["Ga", 0.3333, 0.5, 0.4433], ["Ga", 0.5, 0.8333, 0.4433], ["Ga", 0.5, 0.3333, 0.4433], ["Ga", 0.6667, 0.6667, 0.4433], ["Ga", 0.8333, 1.0, 0.4433], ["Ga", 0.6667, 0.1667, 0.4433], ["Ga", 0.8333, 0.5, 0.4433], ["Ga", 0.0, 0.8333, 0.4433], ["Ga", 1.0, 0.3333, 0.4433], ["N", 0.0, 0.5, 0.4293], ["N", 0.1667, 0.8333, 0.4293], ["N", 0.0, 0.0, 0.4293], ["N", 0.1667, 0.3333, 0.4293], ["N", 0.3333, 0.6667, 0.4293], ["N", 0.3333, 0.1667, 0.4293], ["N", 0.5, 0.5, 0.4293], ["N", 0.6667, 0.8333, 0.4293], ["N", 0.5, 0.0, 0.4293], ["N", 0.6667, 0.3333, 0.4293], ["N", 0.8333, 0.6667, 0.4293], ["N", 0.8333, 0.1667, 0.4293], ["Ga", 0.0, 0.5, 0.3865], ["Ga", 0.1667, 0.8333, 0.3865], ["Ga", 0.0, 0.0, 0.3865], ["Ga", 0.1667, 0.3333, 0.3865], ["Ga", 0.3333, 0.6667, 0.3865], ["Ga", 0.3333, 0.1667, 0.3865], ["Ga", 0.5, 0.5, 0.3865], ["Ga", 0.6667, 0.8333, 0.3865], ["Ga", 0.5, 0.0, 0.3865], ["Ga", 0.6667, 0.3333, 0.3865], ["Ga", 0.8333, 0.6667, 0.3865], ["Ga", 0.8333, 0.1667, 0.3865], ["N", 0.1667, 0.6667, 0.3725], ["N", 0.3333, 1.0, 0.3725], ["N", 0.1667, 0.1667, 0.3725], ["N", 0.3333, 0.5, 0.3725], ["N", 0.5, 0.8333, 0.3725], ["N", 0.5, 0.3333, 0.3725], ["N", 0.6667, 0.6667, 0.3725], ["N", 0.8333, 1.0, 0.3725], ["N", 0.6667, 0.1667, 0.3725], ["N", 0.8333, 0.5, 0.3725], ["N", 0.0, 0.8333, 0.3725], ["N", 1.0, 0.3333, 0.3725], ["H", 0.3333, 1.0, 0.3502], ["H", 0.1667, 0.1667, 0.3502], ["H", 0.3333, 0.5, 0.3502], ["H", 0.5, 0.8333, 0.3502], ["H", 0.6667, 0.6667, 0.3502], ["H", 0.6667, 0.1667, 0.3502], ["H", 0.8333, 0.5, 0.3502], ["H", 0.0, 0.8333, 0.3502], ["H", 1.0, 0.3333, 0.3502], ["Ga", 0.0076, 0.5056, 0.0018], ["Ga", 0.1663, 0.8357, 0.9993], ["Ga", 0.9962, 0.9957, 0.9981], ["Ga", 0.1658, 0.3326, 0.0017], ["Ga", 0.3344, 0.6722, 0.9981], ["Ga", 0.3236, 0.1608, 0.9987], ["Ga", 0.4958, 0.4965, 0.0006], ["Ga", 0.6639, 0.8309, 0.9999], ["Ga", 0.5072, 0.0194, 0.9988], ["Ga", 0.6664, 0.3319, 0.9984], ["Ga", 0.8225, 0.6468, 0.0015], ["Ga", 0.8385, 0.1786, 0.001], ["N", 0.1739, 0.6756, 0.0143], ["N", 0.3338, 0.0031, 0.0137], ["N", 0.1595, 0.1615, 0.0144], ["N", 0.3328, 0.5036, 0.0141], ["N", 0.5031, 0.8431, 0.0121], ["N", 0.4942, 0.3282, 0.0125], ["N", 0.6635, 0.6629, 0.0139], ["N", 0.8315, 0.0018, 0.0117], ["N", 0.6744, 0.1742, 0.0162], ["N", 0.8383, 0.4948, 0.0162], ["N", 0.9907, 0.8251, 0.0126], ["N", 0.0055, 0.3374, 0.0159], ["Ga", 0.1683, 0.6684, 0.0566], ["Ga", 0.3338, 0.0007, 0.0563], ["Ga", 0.1658, 0.1658, 0.0567], ["Ga", 0.3328, 0.5009, 0.0567], ["Ga", 0.5, 0.8353, 0.0557], ["Ga", 0.4991, 0.3318, 0.056], ["Ga", 0.6663, 0.6661, 0.057], ["Ga", 0.8336, 0.0008, 0.0559], ["Ga", 0.6677, 0.1678, 0.0575], ["Ga", 0.834, 0.4987, 0.0577], ["Ga", 0.999, 0.8322, 0.056], ["Ga", 0.0005, 0.3339, 0.0576], ["N", 0.0, 0.5, 0.0708], ["N", 0.1667, 0.8333, 0.0708], ["N", 0.0, 0.0, 0.0708], ["N", 0.1667, 0.3333, 0.0708], ["N", 0.3333, 0.6667, 0.0708], ["N", 0.3333, 0.1667, 0.0708], ["N", 0.5, 0.5, 0.0708], ["N", 0.6667, 0.8333, 0.0708], ["N", 0.5, 0.0, 0.0708], ["N", 0.6667, 0.3333, 0.0708], ["N", 0.8333, 0.6667, 0.0708], ["N", 0.8333, 0.1667, 0.0708], ["Ga", 0.0, 0.5, 0.1136], ["Ga", 0.1667, 0.8333, 0.1136], ["Ga", 0.0, 0.0, 0.1136], ["Ga", 0.1667, 0.3333, 0.1136], ["Ga", 0.3333, 0.6667, 0.1136], ["Ga", 0.3333, 0.1667, 0.1136], ["Ga", 0.5, 0.5, 0.1136], ["Ga", 0.6667, 0.8333, 0.1136], ["Ga", 0.5, 0.0, 0.1136], ["Ga", 0.6667, 0.3333, 0.1136], ["Ga", 0.8333, 0.6667, 0.1136], ["Ga", 0.8333, 0.1667, 0.1136], ["N", 0.1667, 0.6667, 0.1276], ["N", 0.3333, 1.0, 0.1276], ["N", 0.1667, 0.1667, 0.1276], ["N", 0.3333, 0.5, 0.1276], ["N", 0.5, 0.8333, 0.1276], ["N", 0.5, 0.3333, 0.1276], ["N", 0.6667, 0.6667, 0.1276], ["N", 0.8333, 1.0, 0.1276], ["N", 0.6667, 0.1667, 0.1276], ["N", 0.8333, 0.5, 0.1276], ["N", 0.0, 0.8333, 0.1276], ["N", 1.0, 0.3333, 0.1276], ["Ga", 0.1667, 0.6667, 0.1704], ["Ga", 0.3333, 1.0, 0.1704], ["Ga", 0.1667, 0.1667, 0.1704], ["Ga", 0.3333, 0.5, 0.1704], ["Ga", 0.5, 0.8333, 0.1704], ["Ga", 0.5, 0.3333, 0.1704], ["Ga", 0.6667, 0.6667, 0.1704], ["Ga", 0.8333, 1.0, 0.1704], ["Ga", 0.6667, 0.1667, 0.1704], ["Ga", 0.8333, 0.5, 0.1704], ["Ga", 0.0, 0.8333, 0.1704], ["Ga", 1.0, 0.3333, 0.1704], ["N", 0.0, 0.5, 0.1844], ["N", 0.1667, 0.8333, 0.1844], ["N", 0.0, 0.0, 0.1844], ["N", 0.1667, 0.3333, 0.1844], ["N", 0.3333, 0.6667, 0.1844], ["N", 0.3333, 0.1667, 0.1844], ["N", 0.5, 0.5, 0.1844], ["N", 0.6667, 0.8333, 0.1844], ["N", 0.5, 0.0, 0.1844], ["N", 0.6667, 0.3333, 0.1844], ["N", 0.8333, 0.6667, 0.1844], ["N", 0.8333, 0.1667, 0.1844], ["Ga", 0.0, 0.5, 0.2272], ["Ga", 0.1667, 0.8333, 0.2272], ["Ga", 0.0, 0.0, 0.2272], ["Ga", 0.1667, 0.3333, 0.2272], ["Ga", 0.3333, 0.6667, 0.2272], ["Ga", 0.3333, 0.1667, 0.2272], ["Ga", 0.5, 0.5, 0.2272], ["Ga", 0.6667, 0.8333, 0.2272], ["Ga", 0.5, 0.0, 0.2272], ["Ga", 0.6667, 0.3333, 0.2272], ["Ga", 0.8333, 0.6667, 0.2272], ["Ga", 0.8333, 0.1667, 0.2272], ["N", 0.1667, 0.6667, 0.2412], ["N", 0.3333, 1.0, 0.2412], ["N", 0.1667, 0.1667, 0.2412], ["N", 0.3333, 0.5, 0.2412], ["N", 0.5, 0.8333, 0.2412], ["N", 0.5, 0.3333, 0.2412], ["N", 0.6667, 0.6667, 0.2412], ["N", 0.8333, 1.0, 0.2412], ["N", 0.6667, 0.1667, 0.2412], ["N", 0.8333, 0.5, 0.2412], ["N", 0.0, 0.8333, 0.2412], ["N", 1.0, 0.3333, 0.2412], ["H", 0.3333, 1.0, 0.2635], ["H", 0.1667, 0.1667, 0.2635], ["H", 0.3333, 0.5, 0.2635], ["H", 0.5, 0.8333, 0.2635], ["H", 0.6667, 0.6667, 0.2635], ["H", 0.6667, 0.1667, 0.2635], ["H", 0.8333, 0.5, 0.2635], ["H", 0.0, 0.8333, 0.2635], ["H", 1.0, 0.3333, 0.2635], ["O", 0.3751, 0.3152, 0.7043], ["Al", 0.8846, 0.7468, 0.8929], ["Ge", 0.2939, 0.0118, 0.7375], ["O", 0.2282, 0.3542, 0.6545], ["O", 0.6475, 0.5266, 0.8037], ["O", 0.2482, 0.956, 0.8065], ["O", 0.3443, 0.0363, 0.702], ["Ge", 0.493, 0.6572, 0.9435], ["O", 0.024, 0.5181, 0.6517], ["O", 0.384, 0.543, 0.7988], ["O", 0.2396, 0.8477, 0.7497], ["O", 0.7287, 0.7001, 0.8591], ["O", 0.7722, 0.5911, 0.9128], ["O", 0.2037, 0.0877, 0.8544], ["O", 0.2704, 0.3527, 0.9085], ["O", 0.7024, 0.3812, 0.7631], ["Ge", 0.4817, 0.8338, 0.6685], ["Al", 0.6913, 0.1437, 0.9397], ["O", 0.23, 0.4751, 0.8616], ["Al", 0.607, 0.2498, 0.846], ["O", 0.8188, 0.8312, 0.7164], ["Al", 0.4461, 0.7214, 0.7312], ["Al", 0.8543, 0.9184, 0.801], ["O", 0.8719, 0.209, 0.6543], ["O", 0.4508, 0.4923, 0.9597], ["O", 0.4891, 0.9129, 0.8054], ["O", 0.919, 0.5653, 0.8117], ["Al", 0.0046, 0.2627, 0.7261], ["O", 0.764, 0.9836, 0.8225], ["Al", 0.542, 0.004, 0.8772], ["O", 0.1538, 0.8311, 0.6548], ["O", 0.4462, 0.9627, 0.6518], ["O", 0.1528, 0.3148, 0.7502], ["O", 0.6194, 0.8856, 0.7463], ["Al", 0.3694, 0.4679, 0.8824], ["Al", 0.8193, 0.6694, 0.7189], ["O", 0.8481, 0.6416, 0.6554], ["O", 0.3919, 0.1661, 0.7595], ["Al", 0.2951, 0.5797, 0.8281], ["O", 0.8512, 0.1992, 0.7466], ["O", 0.716, 0.058, 0.6963], ["O", 0.1548, 0.0567, 0.7399], ["Al", 0.4956, 0.1776, 0.9154], ["O", 0.5609, 0.1366, 0.9657], ["O", 0.5541, 0.6442, 0.7451], ["O", 0.9785, 0.9682, 0.9573], ["Al", 0.7239, 0.8026, 0.751], ["O", 0.9833, 0.9147, 0.8192], ["O", 0.0553, 0.5289, 0.963], ["Al", 0.3319, 0.8792, 0.8224], ["O", 0.9396, 0.9941, 0.6539], ["O", 0.02, 0.3886, 0.9099], ["O", 0.699, 0.2977, 0.921], ["O", 0.8553, 0.261, 0.9633], ["Al", 0.8954, 0.368, 0.673], ["O", 0.4967, 0.3333, 0.9281], ["Al", 0.306, 0.9859, 0.6671], ["O", 0.999, 0.7425, 0.7107], ["O", 0.5445, 0.0445, 0.9135], ["Al", 0.0158, 0.6579, 0.6761], ["O", 0.5211, 0.4475, 0.6529], ["Ge", 0.0519, 0.3598, 0.8742], ["Ge", 0.0273, 0.3746, 0.9475], ["Al", 0.3296, 0.3233, 0.9405], ["O", 0.7131, 0.4829, 0.9698], ["O", 0.5631, 0.0921, 0.7491], ["O", 0.0453, 0.3814, 0.697], ["Al", 0.2163, 0.537, 0.6858], ["O", 0.7077, 0.3395, 0.6533], ["O", 0.6499, 0.9258, 0.8736], ["Al", 0.8041, 0.5428, 0.7802], ["O", 0.4464, 0.8338, 0.7044], ["O", 0.1507, 0.3284, 0.9607], ["O", 0.9658, 0.1843, 0.8655], ["O", 0.3724, 0.6943, 0.9581], ["Al", 0.3061, 0.0464, 0.8743], ["O", 0.9795, 0.1114, 0.7075], ["Al", 0.7934, 0.0786, 0.8558], ["Ge", 0.1608, 0.0412, 0.8183], ["Ge", 0.1502, 0.9732, 0.9372], ["O", 0.324, 0.1488, 0.6513], ["O", 0.6663, 0.7683, 0.7935], ["O", 0.6406, 0.8634, 0.6538], ["Ge", 0.2466, 0.4735, 0.7707], ["O", 0.1778, 0.8663, 0.9604], ["O", 0.8858, 0.9557, 0.7642], ["Al", 0.1099, 0.6967, 0.7324], ["O", 0.7891, 0.8342, 0.9051], ["Al", 0.6327, 0.5361, 0.8424], ["O", 0.2238, 0.6942, 0.8204], ["O", 0.3391, 0.6666, 0.6545], ["Al", 0.0793, 0.5901, 0.7958], ["O", 0.485, 0.1893, 0.875], ["O", 0.4762, 0.7097, 0.8428], ["O", 0.8584, 0.4854, 0.694], ["Al", 0.6427, 0.7648, 0.8811], ["O", 0.6628, 0.7779, 0.9589], ["O", 0.2902, 0.6312, 0.7533], ["Ge", 0.5829, 0.8384, 0.8168], ["O", 0.4081, 0.4076, 0.7579], ["O", 0.4697, 0.4524, 0.8567], ["Al", 0.9752, 0.9806, 0.7298], ["Al", 0.7122, 0.481, 0.6732], ["O", 0.967, 0.4247, 0.8523], ["O", 0.1312, 0.461, 0.7993], ["Al", 0.4755, 0.4858, 0.7197], ["Al", 0.817, 0.9201, 0.938], ["O", 0.3049, 0.0584, 0.913], ["Ge", 0.6919, 0.0624, 0.7338], ["O", 0.3716, 0.9319, 0.8604], ["O", 0.5509, 0.2069, 0.8104], ["O", 0.9735, 0.6868, 0.8695], ["Ge", 0.6845, 0.4432, 0.9322], ["O", 0.7151, 0.4334, 0.8523], ["O", 0.2659, 0.1587, 0.9594], ["O", 0.6518, 0.5373, 0.7046], ["O", 0.6822, 0.1489, 0.8564], ["O", 0.0064, 0.5932, 0.762], ["Al", 0.8583, 0.0615, 0.6761], ["Al", 0.5356, 0.5562, 0.781], ["Ge", 0.9013, 0.537, 0.8504], ["O", 0.1957, 0.1837, 0.7964], ["O", 0.0443, 0.8825, 0.908], ["O", 0.371, 0.5606, 0.7056], ["O", 0.1564, 0.6506, 0.6989], ["O", 0.7941, 0.6681, 0.7577], ["Ge", 0.5681, 0.2197, 0.7728], ["Al", 0.2603, 0.2252, 0.7608], ["O", 0.4932, 0.6405, 0.9042], ["Ge", 0.3548, 0.3136, 0.6674], ["O", 0.7631, 0.0375, 0.9372]]}, "definitions": "The barrier for holes is the channel's valence edge less the insulator's, and that for electrons is the insulator's conduction edge less the channel's. By our own rule, the glass's valence edge passes over one filled level for every 20 anions, which in oxides usually puts it 0.2 to 0.7 eV under the highest, and with nitrogen can put it further. Its conduction edge passes over up to as many empty levels that are spread over fewer than ten atoms.", "run_times": ["r²SCAN and HSE06 on the channel's crystal (4 atoms): 11 s on 16 vCPUs (Intel Xeon).", "melt, quench and vibrations of the glass with PET-MAD, 6 runs (122 atoms): 4,022 to 5,899 s each on 4 vCPUs (AMD EPYC).", "r²SCAN relaxation of the glass in the DFT code, 5 runs (122 atoms): 102 to 635 s each on 16 vCPUs (AMD EPYC, Intel Xeon).", "levels of the glass in the DFT code, once with HSE06 and twice with dielectric-dependent PBE0, 5 runs (122 atoms): 272 to 422 s each on 16 vCPUs (AMD EPYC).", "r²SCAN relaxation of the glass in the DFT code, with no result: 557 s on 16 vCPUs (Intel Xeon).", "melt and quench of the insulator on the channel with PET-MAD, 10 runs (299 atoms): 1,350 to 2,890 s each on 16 vCPUs (AMD EPYC).", "r²SCAN relaxation of the stack in the DFT code, 10 runs (389 atoms): 254 to 959 s each on 16 vCPUs (AMD EPYC, Intel Xeon)."]}